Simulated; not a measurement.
{"formula": "Li4SrSb2", "space_group": "R-3m", "property": "band gap", "method": {"name": "HSE06, without phonons or spin–orbit coupling, but for the values that name the coupling", "program": "dft", "known_error": "In our tests on 150 semiconductors to which it gave 1 to 4 eV, HSE06 missed the measured gap by 0.3 eV on average, and was up to about 1 eV too narrow in ionic ones."}, "notes": ["The change that spin–orbit coupling makes to the gap is from HSE06 made self-consistent with it.", "In our tests on 16 gaps under 4 eV, HSE06 with the coupling was 0.2 eV narrower than measured on average, and it can be 1 eV narrower in an ionic crystal.", "Coordinates of k are in the reciprocal axes of the conventional cell."], "values": {"band_gap_eV": 1.18, "gap_type": "indirect", "valence_top_at": "Γ", "conduction_bottom_at": "zone-boundary point k = (0, 0.5, 1)", "least_direct_gap_eV": 2.07, "least_direct_gap_at": "Γ", "band_gap_with_spin_orbit_eV": 0.96, "least_direct_gap_with_spin_orbit_eV": 1.85}, "structure": {"cell": {"a": 4.714, "c": 25.383}, "sites": [["Li", "6c", 0, 0, 0.1364], ["Li", "6c", 0, 0, 0.4284], ["Sr", "3a", 0, 0, 0], ["Sb", "6c", 0, 0, 0.2479]], "relaxed_in": "r²SCAN", "starting_structure": "a calculated one, made by putting other elements into a structure from the Materials Project or the Crystallography Open Database and relaxing it with the learned potential PET-OMat"}, "ground_state": {"method": "r²SCAN", "program": "dft", "energy_above_hull_meV_per_atom": 0, "band_gap_eV": 1.05, "band_gap_with_spin_orbit_eV": 0.86, "magnetic_order": "none"}, "run_times": {"this_property": ["HSE06 single point with band energies, 2 runs (7 atoms): 6 s (25 k-points, bands at 1 k-point) and 15 s (108 k-points, bands at 2 k-points) on 16 vCPUs (Intel Xeon).", "HSE06+SOC single point with band energies (7 atoms, 25 k-points, bands at 1 k-point): 23 s on 16 vCPUs (Intel Xeon).", "Together these used 12 vCPU-minutes."]}}